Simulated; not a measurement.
{"formula": "KGeON", "space_group": "Pca2_1", "property": "surface energy and band edges", "of": {"face": "(1 2 0)", "termination": "K (out of KGe), with O at 0.64 Å, N at 1.59 Å, Ge (out of KGe) at 1.82 Å and K at 1.96 Å beneath it as cut"}, "method": {"name": "r²SCAN on a slab, with HSE06 for the band edges that are marked so", "program": "dft", "known_error": "In our tests on ten faces, ionisation energies were on average 0.4 eV off in HSE06 and 0.8 in r²SCAN, and up to 1.1 and 1.7 too low (MgO), and seven faces' affinities 0.3 and 0.4 eV off on average, and up to 0.9 and 1.2; the surface energy is untested."}, "notes": ["The band edges are the crystal's own, and leave out the face's states in the gap.", "The cut isn't flat, but goes round some atoms.", "The cut breaks 13.6 K–O (2.69 to 2.82 Å) and 2.7 Ge–N (1.85 Å) bonds per nm², for the two new faces together.", "The slab is bare and stoichiometric. A learned potential (PET-OMat) chose its cut and starting positions, from which r²SCAN relaxed it, with its middle held. A reconstruction may have been missed.", "The remaining notes are on the crystal's structure and ground state.", "The gap in r²SCAN is typically 20 to 30% too narrow, by our tests."], "caution": "Some of these results are doubtful; see the notes after them.", "values": {"surface_energy_J_per_m2": 0.73, "ionisation_energy_eV": 4.13, "electron_affinity_eV": 0.64, "ionisation_energy_hse06_eV": 4.8, "electron_affinity_hse06_eV": 0.32, "gap_at_face_eV": 2.94, "filled_surface_states_above_valence_top_eV": 0.15, "empty_surface_states_below_conduction_bottom_eV": 0.4, "tensile_surface_stress_averaged_over_directions_N_per_m": 0.1, "outer_atoms_move_out_from_slab_middle_A": {"K": -0.06}}, "structure": {"cell": {"a": 5.744, "b": 8.073, "c": 5.23}, "sites": [["K", "4a", 0.0461, 0.1372, 0], ["Ge", "4a", 0.091, 0.5949, 0.0302], ["O", "4a", 0.0295, 0.8044, 0.9964], ["N", "4a", 0.127, 0.5413, 0.3748]], "relaxed_in": "r²SCAN", "starting_structure": "a calculated one from the Materials Project", "slab": {"atoms": 96, "thickness_A": 19.8, "surface_cell": {"a": 5.23, "b": 14.04, "gamma": 90.0}}}, "ground_state": {"method": "r²SCAN", "program": "dft", "energy_above_hull_meV_per_atom": 0, "magnetic_order": "none"}, "notes_on_the_results": {"notes": ["The lowest of the face's empty states lies only 1.04 eV under the vacuum level, and so may reach well outside the face."]}, "run_times": {"this_property": ["The learned potential PET-OMat, first guess at the structure, which DFT may not use (16 atoms): 16 s on 4 vCPUs (AMD EPYC).", "The learned potential PET-OMat, screening and relaxations of candidate slabs, 2 runs (at most 128 atoms): 3.8 min (1 face) and 9.8 min (13 faces) on 16 vCPUs (AMD EPYC).", "r²SCAN relaxation in a fixed cell (32 atoms, 12 k-points, cell with vacuum, 4 steps): 70 s on 4 vCPUs (Intel Xeon Platinum 8488C).", "r²SCAN relaxation in a fixed cell, 3 runs (cell with vacuum): from 10 s (48 atoms, 12 k-points, 2 steps) to 1.8 min (96 atoms, 8 k-points, 7 steps) on 16 vCPUs, summing to 2.5 min.", "r²SCAN single point, 4 runs: from 13 s (16 atoms, 48 k-points) to 28 s (32 atoms, 9 k-points, cell with vacuum) on 4 vCPUs, summing to 89 s.", "r²SCAN single point, 4 runs (cell with vacuum): from 11 s (48 atoms, 16 k-points) to 53 s (96 atoms, 8 k-points) on 16 vCPUs, summing to 1.7 min.", "r²SCAN single point with band energies, 2 runs (cell with vacuum): 58 s (48 atoms, 16 k-points, bands at 28 k-points) and 85 s (96 atoms, 8 k-points, bands at 18 k-points) on 16 vCPUs.", "r²SCAN single point with band energies, 2 runs (16 atoms, bands at 1 k-point): 6 s (24 k-points) and 13 s (36 k-points) on 4 vCPUs (Intel Xeon).", "HSE06 single point with band energies (16 atoms, 24 k-points, bands at 1 k-point): 10 s on 16 vCPUs (AMD EPYC).", "HSE06 single point, 2 runs (cell with vacuum): 56 s (32 atoms, 9 k-points) and 2.8 min (64 atoms, 3 k-points) on 16 vCPUs (Intel Xeon).", "Together these used 6.6 vCPU-hours.", "These runs were for 2 cuts of its faces together."]}}